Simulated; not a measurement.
{"property": "XPS core-level shifts at a defect", "host": "zinc-blende GaSb", "formula": "GaSb", "space_group": "F-43m", "defect": "Sb on a site of Ga", "symbol": "Sb_Ga(0)", "charge": 0, "series": ["Core-level shifts of the host's atoms around native defects in zinc-blende GaSb"], "method": "Every value is calculated by DFT, and not measured, in the plane-wave PAW program VASP 6.6.1. The cell has 216 sites, on a lattice from r²SCAN in our DFT code, with one mean-value k-point, a cutoff of 410 eV, a finer grid for the density than usual and the PAW files Ga_GW and Sb_d_GW. The Ga that gets a hole has Ga_d_GW instead, whose d shell is in the valence, both with the hole and without, but not in the relaxation or the table of atoms. The start is the lowest state of this charge in an earlier search of many sites, shapes and spins, in r²SCAN and HSE06. Its relaxation is in the meta-GGA r²SCAN, as a closed shell. That state's bonds, charges and core levels are used to choose at most three atoms, within 5.5 Å of the defect. On that structure, r²SCAN, the screened hybrid HSE06 and the GGA PBEsol give each one's binding energy as the difference of two total energies (ΔSCF), without and with a whole core hole. Its electron leaves the cell, the valence electrons relax, and the atoms and the other core electrons are held. The hole has no spin, and there is no spin–orbit coupling. Such an energy holds a constant of the PAW file, so only its shift is given, from a reference in the same supercell. Our own code aligns each cell with the perfect one by its far atoms' core levels, and takes out the potential of a charged defect's images, as Kumagai and Oba's point charges (Phys. Rev. B 89, 195205) in the crystal's calculated static permittivity. Bader charges are from critic2, with the smooth valence density summed in the whole density's basins, so they can differ from all-electron ones. The warm-ups start from neutral atoms' density, which in a charged cell draws a harmless warning from VASP's mixer (BRMIX).", "definitions": "A positive shift is to a higher binding energy. It's that between two peaks of one sample, with one Fermi level, in the limit of few defects. A defect that moves the Fermi level also moves all the peaks together, which isn't counted. A charged defect's own potential is counted, with no screening by free carriers or by a nearby defect of the other sign. The initial-state part is from the Kohn–Sham core level in the ground state, and the screening part is the rest, which is negative where the electrons screen the hole better than at the reference. The final state is the one that an SCF with a closed shell reached, and there are no satellites, widths or intensities. Few atoms lie beside a dilute defect, so a shift doesn't show that its peak could be seen. A small v is a vacancy.", "lab_check": "This method missed its lab check, whose mark was a mean miss of 25%. On 36 shifts of a host's atom with one or two known bonds changed, r²SCAN's mean miss was 0.63 eV, or 56% of the measured shifts' mean size (59% in HSE06 and 52% in PBEsol). Of the 34 that were measured at 0.3 eV or more, it gave 33 the right sign and 1 almost no shift, but it gave the smaller shift of Si–H in silicon the wrong sign. All are lines of O, C, Si, Ge or As, so no metal's line was checked, and none was measured at a lone defect in a bulk crystal. They are of the same bond at a surface, at an interface or in a film, where its strain, screening and charge differ. Our shift was too large in 13 of the 14 where our defect was charged (mostly O–H), and too small in 15 of the 22 where it was neutral. On 6 shifts between two forms of a guest, mostly in heavily doped or implanted samples, r²SCAN's mean miss was 2.55 eV (89%), with every sign right. Most of that miss is from two shifts in SiO₂ between forms of opposite charge, which it made about 2.5 times too large.", "known_error": "In our tests in r²SCAN, a cell about twice as large moved 35 shifts at 16 charged defects by a mean 0.02 eV (1.5% of their mean size) and at most 0.08, and 12 shifts at 6 neutral ones by a mean 0.04 eV (6%) and at most 0.15, at a deep defect in silicon. A cutoff of 600 eV with harder PAW files for the light elements moved 20 shifts by a mean 0.01 eV (0.7%). Like atoms' core levels in the perfect cells differ by up to 0.04 eV, and mostly by under 0.01, so a shift of under 0.1 eV means little. Searching 47 defects again, with three times the random moves, found a state that was over 0.1 eV lower at 5 of their 154 stable charges (3%), all in oxides.", "notes": ["With one k-point, atoms that should be alike beside a deep defect in silicon can differ in their places and shifts, and the most shifted of them is the one given. This host's narrow gap probably gives it the same error."], "lines": [{"line": "Sb 3d", "atom": "Sb1", "which": "part of the defect itself, on no site of Sb's own or sharing one", "neighbours_in_r²SCAN": "4 Sb at 2.90 to 2.93 Å", "Bader_charge_in_r²SCAN_e": 0.17, "against": "the line of Sb in the perfect crystal", "note": "With the hole the far atoms feel only part of the charge that they do of a hole in the perfect crystal (33% in r²SCAN and 23% in PBEsol). So some charge may have fallen towards that hole, or another final state may lie close by, and this shift is less sure.", "shift_eV": {"r²SCAN": 0.31, "HSE06": 0.34, "PBEsol": 0.33}, "agreement_between_methods": "The three methods agree on the sign. They span 0.03 eV, or 9% of their mean size.", "parts_in_r²SCAN_eV": {"initial_state": 0.48, "screening": -0.17}, "alignment_and_images_included_in_r²SCAN_eV": 0.03, "reference_sites_in_r²SCAN": [{"neighbours": "4 Ga at 2.65 to 2.66 Å", "Bader_charge_e": -0.31}]}, {"line": "Ga 2p", "atom": "Ga15", "which": "of the Ga at and around the defect, the one with the largest initial-state shift, which is on or near a site of its own, 4.4 Å from the nearest part of the defect", "neighbours_in_r²SCAN": "4 Sb at 2.65 Å", "Bader_charge_in_r²SCAN_e": 0.32, "against": "the line of Ga in the perfect crystal", "shift_eV": {"r²SCAN": 0.07, "HSE06": 0.06, "PBEsol": 0.08}, "agreement_between_methods": "The three methods agree that it's within 0.1 eV of zero. They span 0.02 eV.", "parts_in_r²SCAN_eV": {"initial_state": 0.09, "screening": -0.02}, "alignment_and_images_included_in_r²SCAN_eV": 0.03, "reference_sites_in_r²SCAN": [{"neighbours": "4 Sb at 2.65 Å", "Bader_charge_e": 0.31}]}], "structure_in_r²SCAN": {"shape": "One Sb lies on a 4-fold site of Ga, with 4 Sb at 2.90 to 2.93 Å.", "largest_force_eV_per_Å": 0.02, "triplet_above_the_closed_shell_at_this_structure_and_k_point_eV": 0.3, "primitive_cell_Å": ["3.0663 -3.0663 0.0000", "-3.0662 0.0000 -3.0659", "3.0663 3.0663 0.0000"], "supercell_matrix": [[3, 6, 3], [3, 0, 3], [3, 0, -3]], "nearest_image_Å": 18.4}, "run_times": ["r²SCAN relaxation in VASP, with core levels and a triplet's single point (216 atoms): 9,809 s on 16 vCPUs (Intel Xeon).", "r²SCAN relaxation of the perfect cell in VASP, with core levels (216 atoms): 5,455 s on 16 vCPUs (Intel Xeon).", "r²SCAN single point in VASP, and its Bader charges in critic2, 2 runs (216 atoms): 3,368 to 4,642 s each on 16 vCPUs (AMD EPYC, Intel Xeon).", "r²SCAN single points without a core hole and with each, in VASP, from a semilocal warm-up, 4 runs (216 atoms): 3,869 to 6,733 s each on 16 vCPUs (AMD EPYC, Intel Xeon).", "HSE06 single point without a core hole, in VASP, from a semilocal warm-up, 4 runs (216 atoms): 12,891 to 17,369 s each on 16 vCPUs (AMD EPYC, Intel Xeon).", "HSE06 single point with a core hole, in VASP, from a semilocal warm-up, 4 runs (216 atoms): 14,900 to 19,507 s each on 16 vCPUs (Intel Xeon).", "PBEsol single points without a core hole and with each, in VASP, from a semilocal warm-up, 4 runs (216 atoms): 2,411 to 4,369 s each on 16 vCPUs (AMD EPYC).", "PBEsol single point without a core hole, in VASP, from a semilocal warm-up (216 atoms): 2,911 s on 16 vCPUs (AMD EPYC)."]}